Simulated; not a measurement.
{"material": "amorphous SiO₂/largely crystalline HfO₂ with an oxide layer of 75% P and 25% Pa", "family": "dipole layers between amorphous silica and largely crystalline hafnia", "design": {"dopant": "P", "codopant": "Pa", "share": 25}, "added_cations_1e14_per_cm2": {"P": 5.44, "Pa": 1.81}, "method": "Learned potentials made this structure. NEP89 quenched the two films, and PET-MAD relaxed them, and then, with every mass set to 25 u, melted the middle of the stack at 5000 K, held it at 3200 K for 4.5 ps, cooled it to 1400 K in 9 ps and then to 100 K, and relaxed it. r²SCAN at 500 eV (PAW, Γ point, dipole correction) then relaxed it for up to 12 steps, towards 0.12 eV/Å. Atoms tagged 0 stayed where the potentials put them, and those tagged 2 moved as one body. The undoped stacks' and crystalline oxides' values were calculated beforehand in the DFT code, with the same PAW files. A threshold shift is the vacuum step of a blank, which is the same stack with a layer of HfO₂, less this stack's. In trials with P alone, no chain of bonds joined the silica to the hafnia in 3 of 16 cells. The shift of such a cell is that of two separate faces with the oxide between them, and not of a bonded gate stack.", "check_against_measurements": "This method missed its check: for six elements, differences between mean shifts were 0.32 V off, where 0.25 was allowed and predicting no change gives 0.44. That supports a large change's direction, and not its size. The other quantities are unchecked. No measured shift was compared for P. No measured shift was compared for Pa.", "limits": "There is no silicon channel, gate metal or fixed charge, and the layer was put at the interface by hand. The potentials have no explicit long-range electrostatics. PET-MAD's energies favour large dipoles more than r²SCAN's do, so it probably exaggerates differences between layers. The slab's free faces can set its gap. The melt's height is fixed by an assumed volume for each oxide, which the added thickness mostly repeats.", "note": "This is one small glass. Its step scatters from glass to glass by 0.6 to 1.2 V, depending on the layer, so only the mean of many is a prediction. A state's shares are as the DFT code divides it among the atoms, and another division would give other shares.", "zero_of_the_shifts": "The blank only adds HfO₂ to HfO₂, which should shift nothing, yet its vacuum step lies 0.26 ± 0.05 V from that of the stack with no layer, for an unknown cause. So the zero of these shifts is unsure by about that much, and those from the blank were mostly more negative than the measured ones.", "threshold_shift_of_all_cells_V": {"mean": -0.594, "standard_error": 0.094, "cells": 126, "mean_from_the_stack_with_no_layer": -0.326}, "r2SCAN": {"vacuum_step_hafnia_less_silica_eV": -1.808, "slab_gap_eV": 2.298, "highest_filled_state_shares": {"O": 0.72, "Si": 0.01, "Hf": 0.01, "Pa": 0.25, "P": 0.01}, "lowest_empty_state_shares": {"O": 0.08, "Si": 0.0, "Hf": 0.0, "Pa": 0.92, "P": 0.0}, "threshold_shift_V": -0.014, "largest_force_left_eV_per_angstrom": 0.166, "dopants": {"P": {"effective_coordination_number": 3.9, "oxygen_bond_angstrom": 1.54, "share_of_its_oxygens_on_Si": 0.0, "share_of_its_oxygens_on_Hf": 0.65}, "Pa": {"effective_coordination_number": 3.65, "oxygen_bond_angstrom": 2.047, "share_of_its_oxygens_on_Si": 0.12, "share_of_its_oxygens_on_Hf": 0.25}}, "Si_O_Si_bridges": 47, "oxygens_on_one_Si": 2, "O_O_bonds": 0}, "structure_from_the_learned_potentials": {"cell_angstrom": [10.5, 10.5, 30.0], "elements": "O O Si O O O O O O Si Si Si Si O O Si O Si O O O Si Si O O Si O O Si O O O O Si O Si Si O O Si O O O O O O O O Si O O O Si O O O O Si Si Si Si O Si Si O O O O O Si O O Hf O O Hf O Hf Hf O O O Hf Hf O O Hf O Hf O Hf O O O Hf O Hf O O O O O Hf O O O O O O O O O O O O O O O O Hf O O Hf Hf O O O Hf O O Hf Hf O O O Hf O O Hf Hf O Hf Hf Hf O O O Pa O O P P O P O O O O O O O P O O O O O P Pa O P O", "tags": "1100100101001000111011101110101010011110011010010110010101100001001110102121212121212111222222121111122122221112111121111112112222112222122121221111111111111111111111111111", "positions_angstrom": [[0.306, 2.439, 12.879], [4.32, 8.422, 9.799], [0.344, 5.976, 6.11], [9.718, 9.804, 5.299], [4.541, 2.722, 10.479], [4.152, 6.838, 7.797], [7.251, 0.693, 5.183], [9.259, 4.324, 10.7], [0.529, 8.757, 7.417], [6.922, 9.761, 11.21], [0.458, 9.596, 8.789], [3.5, 6.407, 6.37], [5.643, 5.589, 11.582], [6.832, 5.11, 6.66], [0.654, 3.058, 7.842], [5.507, 4.121, 6.528], [6.841, 10.301, 9.684], [9.485, 8.368, 10.973], [7.88, 5.736, 9.001], [6.113, 8.684, 7.803], [1.388, 2.45, 10.356], [5.531, 3.629, 9.577], [8.472, 5.712, 10.52], [4.323, 5.068, 5.913], [0.177, 8.849, 11.966], [1.612, 9.448, 11.491], [5.094, 4.38, 12.514], [5.189, 3.599, 8.036], [0.381, 2.082, 9.153], [5.562, 2.706, 5.656], [7.25, 5.805, 11.591], [8.28, 10.356, 7.386], [7.561, 0.356, 12.17], [6.818, 10.139, 8.069], [4.544, 0.043, 5.267], [1.548, 2.066, 11.953], [4.443, 2.942, 12.094], [5.463, 9.426, 11.838], [9.609, 9.198, 9.582], [5.759, 1.071, 5.82], [3.595, 9.379, 7.417], [4.823, 6.915, 11.981], [7.039, 3.091, 9.863], [9.48, 6.137, 7.04], [2.912, 2.768, 12.505], [8.721, 3.647, 7.39], [3.735, 7.748, 5.408], [1.653, 9.272, 9.865], [0.486, 8.895, 5.783], [9.395, 1.946, 9.868], [9.638, 6.791, 10.736], [1.92, 6.02, 6.588], [4.563, 8.34, 8.221], [7.974, 2.767, 12.27], [1.916, 9.595, 5.338], [5.298, 5.164, 10.058], [0.292, 7.362, 5.214], [4.361, 8.335, 11.392], [7.015, 1.646, 12.94], [8.717, 0.44, 5.915], [3.476, 9.358, 5.789], [0.119, 4.393, 5.631], [10.071, 3.192, 6.625], [8.427, 2.95, 10.697], [9.642, 1.796, 5.913], [0.574, 0.648, 8.413], [2.92, 8.642, 12.108], [1.805, 0.456, 11.965], [5.428, 1.851, 12.784], [8.234, 5.179, 7.527], [7.93, 8.522, 11.375], [5.866, 0.78, 7.416], [6.629, 5.878, 23.29], [6.729, 2.193, 17.47], [4.881, 6.992, 22.999], [7.728, 3.979, 17.067], [6.628, 4.505, 24.763], [4.864, 4.707, 20.689], [1.382, 3.215, 24.391], [6.788, 4.856, 18.779], [3.131, 4.506, 24.761], [6.64, 8.598, 20.272], [8.381, 8.465, 24.386], [2.951, 1.562, 19.447], [1.383, 9.72, 22.804], [10.002, 0.341, 21.033], [8.236, 4.798, 20.553], [1.177, 2.548, 20.254], [3.129, 5.878, 23.288], [3.13, 9.755, 24.762], [10.13, 0.632, 23.286], [10.13, 4.508, 24.763], [3.131, 2.065, 24.817], [6.631, 7.315, 24.815], [1.431, 9.28, 20.706], [1.382, 4.469, 22.807], [6.658, 6.937, 19.025], [10.157, 5.186, 21.149], [6.388, 3.32, 20.855], [2.632, 10.172, 15.713], [3.559, 8.29, 21.024], [8.379, 4.47, 22.808], [8.381, 3.214, 24.39], [10.365, 10.413, 14.43], [10.131, 2.066, 24.815], [3.13, 7.314, 24.813], [4.881, 1.743, 23.0], [10.131, 7.318, 24.814], [3.43, 4.57, 16.283], [5.196, 9.544, 15.515], [8.416, 6.67, 19.79], [8.379, 9.719, 22.802], [8.695, 2.925, 19.591], [10.307, 8.245, 21.001], [9.77, 0.581, 17.331], [4.964, 0.949, 19.321], [8.38, 6.994, 22.999], [3.071, 5.564, 21.256], [6.517, 5.863, 21.191], [6.774, 1.879, 19.626], [3.147, 0.358, 21.126], [6.674, 0.511, 21.184], [10.244, 1.54, 19.273], [6.63, 0.629, 23.29], [3.558, 3.41, 19.912], [1.338, 0.154, 19.237], [10.13, 9.758, 24.756], [1.382, 8.465, 24.387], [4.88, 9.716, 22.805], [1.382, 1.746, 23.0], [8.649, 9.171, 20.671], [1.478, 4.484, 20.677], [4.881, 4.467, 22.805], [6.631, 2.065, 24.816], [6.631, 9.756, 24.761], [4.881, 8.462, 24.389], [7.504, 10.031, 16.854], [8.38, 1.746, 22.999], [3.13, 0.629, 23.291], [6.104, 0.79, 15.986], [1.38, 6.995, 22.998], [5.035, 9.848, 20.656], [10.13, 5.88, 23.291], [4.881, 3.214, 24.388], [2.051, 7.717, 19.313], [1.813, 1.999, 15.283], [2.43, 6.399, 14.641], [10.075, 1.666, 14.859], [8.988, 3.193, 15.677], [4.339, 8.845, 18.824], [8.669, 10.108, 17.804], [2.878, 1.194, 15.98], [0.98, 5.21, 16.345], [0.373, 4.525, 17.634], [4.313, 1.573, 15.545], [8.234, 0.374, 19.161], [7.714, 7.223, 14.764], [2.884, 7.014, 16.863], [5.21, 6.856, 15.04], [9.11, 8.823, 18.463], [9.406, 4.98, 17.702], [2.531, 5.698, 16.04], [2.864, 1.464, 17.486], [6.753, 5.096, 15.827], [7.287, 1.398, 14.525], [1.186, 5.095, 18.789], [4.484, 6.469, 19.387], [6.665, 6.663, 15.611], [3.64, 8.264, 15.185], [6.598, 7.233, 17.08], [3.55, 7.728, 19.545], [0.401, 2.992, 17.686]]}, "structure_after_r2SCAN": {"cell_angstrom": [10.5, 10.5, 30.0], "elements": "O O Si O O O O O O Si Si Si Si O O Si O Si O O O Si Si O O Si O O Si O O O O Si O Si Si O O Si O O O O O O O O Si O O O Si O O O O Si Si Si Si O Si Si O O O O O Si O O Hf O O Hf O Hf Hf O O O Hf Hf O O Hf O Hf O Hf O O O Hf O Hf O O O O O Hf O O O O O O O O O O O O O O O O Hf O O Hf Hf O O O Hf O O Hf Hf O O O Hf O O Hf Hf O Hf Hf Hf O O O Pa O O P P O P O O O O O O O P O O O O O P Pa O P O", "tags": "1100100101001000111011101110101010011110011010010110010101100001001110102121212121212111222222121111122122221112111121111112112222112222122121221111111111111111111111111111", "positions_angstrom": [[0.484, 2.497, 12.906], [4.376, 8.447, 9.798], [0.344, 5.976, 6.11], [9.718, 9.804, 5.299], [4.718, 2.688, 10.515], [4.152, 6.838, 7.797], [7.251, 0.693, 5.183], [9.349, 4.372, 10.549], [0.529, 8.757, 7.417], [6.947, 9.824, 11.231], [0.458, 9.596, 8.789], [3.5, 6.407, 6.37], [5.722, 5.612, 11.563], [6.832, 5.11, 6.66], [0.654, 3.058, 7.842], [5.507, 4.121, 6.528], [6.858, 10.332, 9.692], [9.496, 8.416, 10.994], [7.889, 5.804, 8.98], [6.113, 8.684, 7.803], [1.464, 2.465, 10.329], [5.604, 3.638, 9.555], [8.532, 5.755, 10.475], [4.323, 5.068, 5.913], [0.2, 8.91, 11.964], [1.653, 9.448, 11.464], [5.167, 4.419, 12.514], [5.189, 3.599, 8.036], [0.437, 2.081, 9.142], [5.562, 2.706, 5.656], [7.335, 5.795, 11.581], [8.28, 10.356, 7.386], [7.611, 0.394, 12.216], [6.818, 10.139, 8.069], [4.544, 0.043, 5.267], [1.668, 2.073, 11.912], [4.584, 2.948, 12.117], [5.481, 9.487, 11.862], [9.609, 9.222, 9.589], [5.759, 1.071, 5.82], [3.595, 9.379, 7.417], [4.945, 6.959, 11.948], [7.137, 3.142, 9.705], [9.48, 6.137, 7.04], [3.046, 2.732, 12.48], [8.721, 3.647, 7.39], [3.735, 7.748, 5.408], [1.662, 9.26, 9.841], [0.486, 8.895, 5.783], [9.463, 1.938, 9.857], [9.672, 6.843, 10.745], [1.92, 6.02, 6.588], [4.563, 8.34, 8.221], [8.034, 2.861, 12.114], [1.916, 9.595, 5.338], [5.358, 5.163, 10.053], [0.292, 7.362, 5.214], [4.408, 8.361, 11.389], [7.185, 1.764, 12.915], [8.717, 0.44, 5.915], [3.476, 9.358, 5.789], [0.119, 4.393, 5.631], [10.071, 3.192, 6.625], [8.498, 3.01, 10.566], [9.642, 1.796, 5.913], [0.574, 0.648, 8.413], [2.953, 8.64, 12.04], [1.878, 0.463, 11.918], [5.579, 1.909, 12.872], [8.234, 5.179, 7.527], [7.942, 8.571, 11.403], [5.866, 0.78, 7.416], [7.441, 6.607, 23.381], [7.282, 2.922, 17.607], [5.692, 7.72, 23.09], [8.437, 4.653, 17.158], [7.44, 5.234, 24.853], [5.713, 5.415, 20.706], [2.194, 3.943, 24.481], [7.404, 5.505, 18.887], [3.943, 5.234, 24.852], [7.466, 9.271, 20.411], [9.192, 9.193, 24.477], [3.737, 2.24, 19.564], [2.195, 10.448, 22.894], [10.614, 1.298, 21.143], [9.049, 5.394, 20.69], [1.976, 3.276, 20.293], [3.941, 6.607, 23.378], [3.941, 10.484, 24.853], [10.942, 1.36, 23.377], [10.942, 5.236, 24.854], [3.942, 2.793, 24.907], [7.442, 8.043, 24.906], [2.271, 9.892, 20.815], [2.193, 5.198, 22.897], [7.618, 7.623, 19.126], [10.977, 5.863, 21.284], [7.213, 3.996, 20.995], [3.29, 10.656, 15.908], [4.382, 8.958, 21.15], [9.19, 5.198, 22.898], [9.192, 3.943, 24.48], [10.795, 10.664, 14.66], [10.942, 2.795, 24.905], [3.941, 8.043, 24.903], [5.692, 2.472, 23.09], [10.942, 8.046, 24.905], [4.301, 5.044, 16.378], [5.881, 10.2, 16.043], [9.334, 7.057, 19.692], [9.19, 10.448, 22.893], [9.439, 3.664, 19.54], [11.005, 9.146, 21.032], [10.685, 1.04, 17.494], [5.741, 1.609, 19.436], [9.191, 7.722, 23.089], [3.901, 6.264, 21.322], [7.378, 6.571, 21.268], [7.514, 2.61, 19.682], [3.961, 1.042, 21.232], [7.524, 1.191, 21.254], [11.032, 2.263, 19.311], [7.442, 1.357, 23.38], [4.394, 4.076, 20.01], [2.086, 0.816, 19.467], [10.941, 10.486, 24.846], [2.193, 9.193, 24.477], [5.692, 10.445, 22.896], [2.193, 2.475, 23.09], [9.346, 10.159, 20.809], [2.286, 5.204, 20.746], [5.693, 5.196, 22.895], [7.443, 2.793, 24.906], [7.442, 10.484, 24.852], [5.692, 9.191, 24.479], [8.384, 10.921, 16.776], [9.192, 2.474, 23.089], [3.942, 1.357, 23.381], [6.701, 1.528, 16.15], [2.192, 7.723, 23.088], [5.842, 10.521, 20.755], [10.941, 6.608, 23.381], [5.693, 3.942, 24.479], [2.879, 8.338, 19.445], [2.282, 2.377, 15.43], [3.4, 6.982, 14.814], [10.509, 1.922, 14.983], [9.41, 3.436, 15.928], [5.082, 9.573, 18.951], [9.408, 10.761, 17.862], [3.442, 1.706, 16.108], [1.888, 5.791, 16.41], [1.135, 5.173, 17.65], [4.847, 2.126, 15.611], [8.984, 1.131, 19.158], [8.662, 8.007, 14.911], [3.829, 7.478, 17.054], [6.144, 7.653, 15.08], [9.541, 9.427, 18.547], [10.189, 5.639, 17.497], [3.453, 6.212, 16.166], [3.492, 2.031, 17.611], [7.65, 5.833, 15.833], [7.66, 1.783, 14.472], [1.842, 5.762, 18.867], [5.353, 7.2, 19.483], [7.588, 7.401, 15.686], [4.48, 8.865, 15.483], [7.447, 7.894, 17.174], [4.382, 8.397, 19.668], [1.138, 3.646, 17.755]]}, "run_times": ["melt and quench of 2 cells with the learned potential PET-MAD, 64 runs (172 atoms): 2,131 to 17,304 s each on 4 vCPUs (AMD EPYC, Intel Xeon).", "r²SCAN relaxation, 128 runs (172 atoms): 285 to 2,963 s each on 16 vCPUs (AMD EPYC, Intel Xeon).", "HSE06 single point, 4 runs (172 atoms): 396 to 627 s each on 16 vCPUs (AMD EPYC)."]}